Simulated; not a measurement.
{"formula": "Sc4SiSb", "space_group": "C2/c", "property": "plasma frequency and Fermi velocity", "method": {"name": "r²SCAN", "program": "The DFT code and BoltzTraP2 26.3.1", "known_error": "In our tests on 28 metals, its plasma frequencies missed the measured ones by 13% in the median and were mostly too high, most of all in the magnets Fe and FeSn, at 1.7 and 2.6 times the measured."}, "notes": ["BoltzTraP2 interpolated the bands from 1739 irreducible k-points. The sums over the Fermi surface are at 300 K, without spin–orbit coupling. The plasma frequency is Drude's, unscreened. All electrons are taken to have one mean free path λ, which isn't calculated. Correlations that make electrons heavier are left out.", "These are the figures of the magnetic order that is given, and can change much with that order."], "caution": "The crystal's structure or ground state is in some doubt; see the notes after the results.", "values": {"plasma_frequency_eV": 1.85, "rms_fermi_velocity_1e5_m_per_s": 1.98, "resistivity_times_mean_free_path_1e-16_ohm_m2": 30.2, "lowest_plasma_frequency_eV": 1.39, "highest_plasma_frequency_eV": 2.19, "resistivity_times_mean_free_path_along_best_axis_1e-16_ohm_m2": 22.2, "resistivity_times_mean_free_path_along_worst_axis_1e-16_ohm_m2": 48.0, "spin_polarisation_of_current_percent": 1}, "structure": {"cell": {"a": 8.081, "b": 12.568, "c": 5.586, "beta": 112.82}, "sites": [["Sc", "8f", 0.1058, 0.1809, 0.0639], ["Sc", "8f", 0.2077, 0.4157, 0.3451], ["Si", "4e", 0, 0.9991, 0.25], ["Sb", "4e", 0, 0.6196, 0.25]], "relaxed_in": "r²SCAN", "starting_structure": "a calculated one from the Alexandria database"}, "ground_state": {"method": "r²SCAN", "program": "dft", "energy_above_hull_meV_per_atom": 111, "magnetic_order": "ferromagnetic", "kind_of_order_is_decided_in_this_method": false}, "notes_on_the_results": {"notes": ["The plasma frequency is 2.19 eV at 20° from a, 1.89 at 20° from the normal to the ab plane and 1.39 along b, with a root mean square of 1.85.", "The resistivity times λ is 22.2 × 10⁻¹⁶ Ω m² at 8° from a, 29.9 at 8° from the normal to the ab plane and 48.0 along b, with a harmonic mean of 30.2.", "The mean plasma frequency is 1.32 eV for the majority spin and 1.30 eV for the minority spin, which add in squares. In these sums the two spins have 0.35 and 0.39 states per eV and atom, with root-mean-square velocities of 2.04 and 1.92 × 10⁵ m/s. With one relaxation time, the current's spin polarisation is 1%, in favour of the majority spin.", "The remaining notes are on the crystal's structure and ground state.", "The magnetic order is undecided, since the lowest states are too close to rank with confidence. DFT often gives a metal weak moments that the real one lacks, so this one's may not be real."]}, "run_times": {"this_property": ["r²SCAN single point with band energies, 9 runs (12 atoms, 360 k-points, spin-polarised): from 37 s to 1.7 min (both of those: bands at 320 k-points) on 16 vCPUs, summing to 10 min.", "BoltzTraP2, band interpolation and Boltzmann transport, 4 runs (12 atoms, 16 bands): from 5 s (104 irreducible k-points) to 26 s (1,739 irreducible k-points) on 4 vCPUs (Intel Xeon), summing to 48 s.", "Together these used 2.7 vCPU-hours."]}}